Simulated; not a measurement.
{"material": "Im-3m Cr(100) on I4/m Ba₂CaWO₆(001)", "family": "metals on semiconductors and insulators", "design": {"substrate": "Ba2CaWO6", "film": "Cr", "fit": 1}, "method": "One abrupt interface between two stoichiometric slabs in vacuum, at 0 K, with the film strained to the substrate. Indices are on the axes of each space group's standard setting. Each crystal was relaxed beforehand in r²SCAN+rVV10 in VASP. The learned potential PET-MAD ranked its faces and endings, and with D3 chose the arrangement, and but for magnetic metals and some other magnets set the film's thinning and inner displacements and each slab's far face, which DFT holds as they are. r²SCAN+rVV10 in our DFT code (PAW, 480 eV, dipole correction) relaxed up to 6 Å on each side of the interface, and the same atoms of each slab alone, for up to three pairs of endings. The values are those of the pair with the highest work of separation less the cost of its two cuts, which is the potential's less what the bare slabs gain in DFT. Band edges are those of the unstrained bulk crystals in HSE06, plus any spin–orbit shift from r²SCAN in VASP, lined up by the atoms' potentials in each slab's middle, and followed to the interface along any field there.", "check_against_measurements": {"summary": "The barriers were compared with published measurements on 249 pairs, whatever face was measured and with a pair's two barriers related by its measured gap, and were 0.45 eV off for electrons and 0.53 for holes (root mean square), with the largest misses on wide gaps. Their differences between two substrates under one metal beat predicting none, though for electrons only narrowly without the gaps of over 5 eV, but those between two metals on one substrate didn't: they were 0.44 eV off against 0.38, though 70% of those measured at 0.2 eV or more had the right sign. The works were compared with those of 62 pairs, mostly from liquid drops on ceramics or glass and then raised by 28% (the median by which the solid metals' calculated surface energies exceed their liquids' measured surface tensions), and were 0.76 J/m² too high on average, most of all on nitrides, SiC and diamond, and their differences were worse than predicting none (1.04 against 0.54 J/m²). The dipole is unchecked. Where two metals' barriers were calculated to differ by 0.65 eV or more, the measured difference was typically a third of that, so a ranking of metals is the calculation's, and may not hold in real contacts. The 25 electron barriers that were calculated at 0.6 eV or less, with 1.5 eV or more for holes, were 0.5 eV too low on average. About a fifth of the library was added after this comparison: most of its magnets, ordered alloys and semimetals, every crystal of over 24 atoms, and those with Pr, Nd or a noble gas. Eleven electron barriers with those metals, seven of them Cr's, were then 0.77 eV off, or 0.43 without Cr on BN, which was 2.2 eV too low. Three more were stopped unfinished.", "properties": {"electron barrier": {"bar": "missed, with an error in a change of substrate of 0.63 eV, against a bar of 0.40 and 1.31 for predicting no change", "least_change_taken_as_resolved": "0.65 eV"}, "hole barrier": {"bar": "missed, with an error in a change of substrate of 0.80 eV, against a bar of 0.40 and 1.71 for predicting no change", "least_change_taken_as_resolved": "0.8 eV"}}, "failed": {"a barrier's change between two metals on one substrate": "an error of 0.44 eV, against a bar of 0.40 and 0.38 for predicting no change", "work of separation": "an error in a change of 1.04 J/m², against a bar of 0.45 and 0.54 for predicting no change"}}, "known_limit": "Against measurements of liquid metals on crystals with a gap, this method's works of separation did worse than predicting no change. They are those of ideal, clean faces, and can be many times the measured ones, above all on diamond, SiC and nitrides. Our DFT code often warns that a k-mesh, which is shifted off Γ, lacks the crystal's symmetry. For 107 bulk crystals with that warning, the HSE06 gaps were within 0.1 eV of VASP's. Its effect on the slabs is untested.", "warnings": ["r²SCAN makes chromium's moments several times too large, and its real order is a spin-density wave, so these values needn't be real chromium's.", "Chromium's calculated lattice constant is 2.3% over the measured one, so the strains aren't real chromium's.", "Nothing tests how far the two crystals would react in time, or whether this interface could be grown. Other faces, endings or oxygen contents can give very different values."], "substrate": {"formula": "Ba2CaWO6", "space_group": "I4/m", "lattice_lengths_A": [5.925, 5.925, 8.382], "face": "(001)", "cells_in_the_ending": 1, "outer_planes_before_relaxing": "CaWO₄, Ba₂O at 2.0 Å, O at 2.3 Å", "on_the_relaxed_bare_face": "each element's outermost atom lies at a depth of 0.0 Å for Ca, 0.2 Å for O, 0.4 Å for W and 2.2 Å for Ba", "hse06_gap_eV": 4.25, "r2scan_rvv10_gap_without_spin_orbit_coupling_eV": 3.27, "spin_orbit_coupling_included": true, "bare_ionisation_energy_eV": 6.33, "bare_electron_affinity_eV": 2.09}, "film": {"formula": "Cr", "space_group": "Im-3m", "lattice_lengths_A": [2.951, 2.951, 2.951], "face": "(100)", "cells_in_the_ending": 1, "outer_planes_before_relaxing": "Cr, Cr at 1.5 Å, Cr at 3.0 Å", "space_group_note": "The group is that without the spins. The cell was relaxed in a magnetic order of lower symmetry.", "note": "The lattice lengths are the unstrained crystal's, and the bare levels the strained film's.", "bare_work_function_eV": 3.83}, "fit": "4 cells of Cr(100) on 1 of Ba₂CaWO₆(001), with [001] along [100], in 35.1 Å² and 82 atoms; the film is strained by +0.4% and +0.4% in the plane and −0.4% along its normal", "values": {"electron_barrier_eV": 1.71, "hole_barrier_eV": 2.54, "work_of_separation_J_per_m2": 2.6, "shortest_distance_across_A": 1.92, "interface_dipole_eV": 0.03}, "standard_errors": {}, "definitions": {"electron_barrier_eV": "The substrate's conduction edge less the Fermi level.", "hole_barrier_eV": "The Fermi level less the substrate's valence edge.", "work_of_separation_J_per_m2": "The energy to part the interface into two relaxed slabs, with the film still strained.", "shortest_distance_across_A": "The shortest distance between an atom of the substrate and one of the film.", "interface_dipole_eV": "How far joining raises the film's levels against the substrate's, from where a common vacuum level puts them."}, "search": ["the learned potential PET-MAD, with D3's dispersion, relaxed 32 placings of 2 pairs of endings, and has a work of separation of 3.44 J/m² for this one", "Ba₂CaWO₆ ends, before relaxing and in one cell of its face, in CaWO₄, Ba₂O at 2.0 Å, O at 2.3 Å", "Cr ends, before relaxing and in one cell of its face, in Cr, Cr at 1.5 Å, Cr at 3.0 Å", "the potential has no spin, and was given V in place of Cr", "in the search, magnetic Cr kept its bulk's structure throughout"], "other_endings": [], "bonding": "shortest distance across 1.92 Å (Cr–O, the film's atom first); contacts within 1.17 times their covalent radii and 0.7 Å of both atoms' shortest: Cr–O 11.4 per nm² at 1.92 Å, Cr–W 2.8 per nm² at 3.22 Å, Cr–Ca 2.8 per nm² at 3.54 Å", "magnetism": ["bulk Cr is antiferromagnetic, with 2.7 µB on Cr, which came lowest from 3 collinear starts in VASP's r²SCAN before it was relaxed, by 293 meV for each magnetic atom; longer and non-collinear orders weren't tried, and the real crystal's may differ", "in our DFT code's spheres, which differ from VASP's, its magnetic atoms nearest the interface have 2.2 µB on Cr, against 3.3 µB on Cr at the bare face; inside the slab they have 2.5 µB on Cr", "Cr's cells are counted as magnetic ones, and its slab's moments needn't cancel", "with spins started as in the bulk, the joined cell has −3.3 µB, and its parts 0.0"], "moments_of_the_structures_atoms_bohr_magnetons": [0.0, 0.0, 0.0, -0.0, 0.0, 0.0, -0.0, -0.0, -0.0, -0.0, 0.0, 0.0, 0.0, -0.0, -0.0, -0.0, -0.0, -0.0, -0.0, -0.0, -0.0, -0.0, -0.0, -0.0, -0.0, -0.0, -0.0, -0.0, -0.0, -0.0, -0.0, -0.0, -0.0, -0.0, -0.0, -0.0, 0.0, 0.0, 0.0, 0.0, 0.0, -0.0, -0.0, -0.05, 0.01, -0.36, 0.02, 0.02, 0.02, 0.02, -3.28, 2.67, -2.48, 2.53, -2.51, 2.51, -2.58, 2.19, -3.28, 2.67, -2.49, 2.53, -2.52, 2.51, -2.51, 2.19, -3.28, 2.67, -2.49, 2.53, -2.52, 2.51, -2.51, 2.19, -3.28, 2.67, -2.47, 2.53, -2.48, 2.51, -2.32, 2.19], "structure": {"cell_A": [[5.925, 0.0, 0.0], [0.0, 5.925, 0.0], [0.0, 0.0, 44.8]], "symbols": "O Ba Ba O Ca W O O O O O Ba Ba O Ca W O O O O O Ba Ba O Ca W O O O O O Ba Ba O Ca W O O O O O Ba Ba O Ca W O O O O Cr Cr Cr Cr Cr Cr Cr Cr Cr Cr Cr Cr Cr Cr Cr Cr Cr Cr Cr Cr Cr Cr Cr Cr Cr Cr Cr Cr Cr Cr Cr Cr", "substrate_atoms": 50, "positions_from_the_learned_potential_A": [[0.26, 5.59, 6.75], [2.75, 5.88, 7.05], [5.88, 3.11, 7.04], [2.94, 3.07, 7.1], [5.88, 0.01, 8.98], [2.94, 2.95, 9.02], [4.49, 4.11, 9.08], [1.4, 1.8, 8.97], [1.78, 4.49, 9.14], [4.09, 1.41, 8.95], [2.96, 2.87, 10.95], [0.01, 2.97, 11.16], [2.97, 0.01, 11.17], [5.92, 0.01, 11.31], [2.96, 2.96, 13.23], [0.0, 0.0, 13.23], [1.4, 1.32, 13.23], [4.53, 4.61, 13.23], [4.61, 1.4, 13.23], [1.32, 4.53, 13.23], [0.0, 0.0, 15.15], [2.96, 0.0, 15.32], [0.0, 2.96, 15.32], [2.96, 2.96, 15.5], [0.0, 0.0, 17.42], [2.96, 2.96, 17.42], [4.36, 4.28, 17.42], [1.57, 1.64, 17.42], [1.64, 4.36, 17.42], [4.28, 1.57, 17.42], [2.96, 2.96, 19.34], [0.0, 2.96, 19.51], [2.96, 0.0, 19.51], [0.0, 0.0, 19.69], [2.96, 2.96, 21.67], [5.92, 0.0, 21.57], [1.44, 1.27, 21.62], [4.48, 4.66, 21.63], [4.65, 1.44, 21.63], [1.27, 4.48, 21.64], [0.0, 0.01, 23.51], [2.96, 0.0, 23.71], [5.92, 2.96, 23.71], [2.96, 2.96, 24.0], [0.0, 0.0, 25.62], [2.96, 2.96, 26.04], [4.38, 4.36, 25.91], [1.55, 1.57, 25.91], [1.57, 4.37, 25.91], [4.36, 1.55, 25.91], [0.01, 0.0, 38.05], [4.45, 1.48, 36.58], [0.01, 0.0, 35.11], [4.45, 1.48, 33.64], [0.01, 0.0, 32.17], [4.45, 1.48, 30.7], [0.01, 0.0, 29.24], [4.45, 1.48, 27.77], [2.97, 0.0, 38.05], [1.49, 1.48, 36.58], [2.97, 0.0, 35.11], [1.49, 1.48, 33.64], [2.97, 0.0, 32.17], [1.49, 1.48, 30.7], [2.97, 0.0, 29.24], [1.49, 1.48, 27.77], [0.01, 2.96, 38.05], [4.45, 4.44, 36.58], [0.01, 2.96, 35.11], [4.45, 4.44, 33.64], [0.01, 2.96, 32.17], [4.45, 4.44, 30.7], [0.01, 2.96, 29.24], [4.45, 4.44, 27.77], [2.97, 2.96, 38.05], [1.49, 4.44, 36.58], [2.97, 2.96, 35.11], [1.49, 4.44, 33.64], [2.97, 2.96, 32.17], [1.49, 4.44, 30.7], [2.97, 2.96, 29.24], [1.49, 4.44, 27.77]], "relaxed_positions_A": [[0.26, 5.59, 6.75], [2.75, 5.88, 7.05], [5.88, 3.11, 7.04], [2.94, 3.07, 7.1], [5.88, 0.01, 8.98], [2.94, 2.95, 9.02], [4.49, 4.11, 9.08], [1.4, 1.8, 8.97], [1.78, 4.49, 9.14], [4.09, 1.41, 8.95], [2.96, 2.87, 10.95], [0.01, 2.97, 11.16], [2.97, 0.01, 11.17], [5.92, 0.01, 11.31], [2.96, 2.96, 13.23], [0.0, 0.0, 13.23], [1.4, 1.32, 13.23], [4.53, 4.61, 13.23], [4.61, 1.4, 13.23], [1.32, 4.53, 13.23], [0.0, 0.0, 15.15], [2.96, 0.0, 15.32], [0.0, 2.96, 15.32], [2.96, 2.96, 15.5], [0.0, 0.0, 17.42], [2.96, 2.96, 17.42], [4.36, 4.28, 17.42], [1.57, 1.64, 17.42], [1.64, 4.36, 17.42], [4.28, 1.57, 17.42], [2.96, 2.96, 19.34], [0.0, 2.96, 19.51], [2.96, 0.0, 19.51], [0.0, 0.0, 19.69], [2.96, 2.96, 21.67], [5.93, 0.0, 21.59], [1.5, 1.2, 21.61], [4.43, 4.72, 21.62], [4.72, 1.5, 21.62], [1.2, 4.43, 21.62], [0.0, 0.0, 23.52], [2.96, 0.0, 23.76], [5.93, 2.96, 23.76], [2.96, 2.96, 23.96], [0.0, -0.0, 25.65], [2.96, 2.96, 25.97], [4.37, 4.34, 25.85], [1.56, 1.58, 25.85], [1.58, 4.37, 25.85], [4.35, 1.56, 25.85], [0.0, -0.0, 38.04], [4.45, 1.48, 36.58], [0.0, -0.0, 35.11], [4.45, 1.48, 33.64], [0.0, -0.0, 32.16], [4.45, 1.48, 30.69], [0.0, -0.0, 29.19], [4.42, 1.51, 27.77], [2.97, -0.0, 38.04], [1.49, 1.48, 36.58], [2.97, -0.0, 35.11], [1.49, 1.48, 33.64], [2.97, -0.0, 32.16], [1.49, 1.48, 30.69], [2.97, -0.0, 29.2], [1.51, 1.51, 27.77], [0.0, 2.96, 38.04], [4.45, 4.44, 36.58], [0.0, 2.96, 35.11], [4.45, 4.44, 33.64], [0.0, 2.96, 32.16], [4.45, 4.44, 30.69], [0.0, 2.96, 29.2], [4.42, 4.41, 27.77], [2.97, 2.96, 38.04], [1.49, 4.44, 36.58], [2.97, 2.96, 35.11], [1.49, 4.44, 33.64], [2.97, 2.96, 32.16], [1.49, 4.44, 30.69], [2.97, 2.96, 29.19], [1.52, 4.42, 27.77]], "largest_force_eV_per_A": 0.021}, "run_times": ["structure search with the learned potential PET-MAD and D3 (82 atoms): 139 s on 16 vCPUs (Intel Xeon).", "r²SCAN+rVV10 potentials and edges of a bulk crystal in our DFT code (10 atoms): 16 s on 16 vCPUs (Intel Xeon).", "HSE06 band edges of a bulk crystal in our DFT code (10 atoms): 11 s on 16 vCPUs (AMD EPYC).", "r²SCAN+rVV10 relaxation of a slab in our DFT code, 3 runs (32 to 82 atoms): 65 to 2,593 s each on 16 vCPUs (Intel Xeon).", "r²SCAN+rVV10 single point of a slab in our DFT code (82 atoms): 287 s on 60 vCPUs (Intel Xeon).", "r²SCAN+rVV10 single point of a slab in our DFT code, 2 runs (32 to 50 atoms): 65 to 98 s each on 16 vCPUs (Intel Xeon)."]}